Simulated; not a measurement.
{"formula": "Sr4Cu2Fe3O8Se2", "space_group": "I4/mmm", "property": "band gap", "method": {"name": "HSE06, without phonons or spin–orbit coupling", "program": "dft", "known_error": "In our tests HSE06 left no gap in two magnets that are measured to have one of about 1 eV or more."}, "notes": ["The calculation keeps the crystal's symmetry, so it could miss a gap that needs orbitals or charges to order, or atoms to pair.", "The remaining notes are on the crystal's structure and ground state.", "r²SCAN binds monovalent Cu in oxides too weakly against divalent Cu and the metal, by about 0.1 eV for each Cu atom in our test against measurement. So it makes Cu₂O unstable against CuO and Cu, though the real one is stable.", "Without a U, r²SCAN can turn an insulating oxide or halide with moments into a metal.", "r²SCAN can give a metal moments that are too large, or that the real one lacks, and can choose the wrong order."], "caution": "The crystal's structure or ground state is in some doubt; see the notes after the results.", "values": {"band_gap_eV": 0.0}, "structure": {"cell": {"a": 3.896, "c": 36.241}, "sites": [["Sr", "4e", 0, 0, 0.3426], ["Sr", "4e", 0, 0, 0.4483], ["Cu", "4d", 0, 0.5, 0.25], ["Fe", "2a", 0, 0, 0], ["Fe", "4e", 0, 0, 0.1061], ["O", "4c", 0, 0.5, 0], ["O", "4e", 0, 0, 0.0552], ["O", "8g", 0, 0.5, 0.117], ["Se", "4e", 0, 0, 0.2083]], "relaxed_in": "r²SCAN", "starting_structure": "a calculated one from the Open Quantum Materials Database"}, "ground_state": {"method": "r²SCAN", "program": "dft", "energy_above_hull_meV_per_atom": 3, "band_gap_eV": 0.0, "magnetic_order": "ferrimagnetic"}, "notes_on_the_results": {"notes": ["Neither spin has a gap at the Fermi level in HSE06.", "The remaining notes are on the crystal's structure and ground state.", "In its magnetic order, a distortion shifts atoms by up to 0.07 Å, which is averaged out in the structure that is given."]}, "run_times": {"this_property": ["HSE06 single point with band energies, unfinished (38 atoms, 30 k-points, bands at 9 k-points, spin-polarised): 10 h on 32 vCPUs (AMD EPYC).", "PBEsol+U single point, 6 runs (38 atoms, 9 k-points, spin-polarised): 33 to 53 s each on 4 vCPUs (AMD EPYC), summing to 4.3 min.", "PBEsol+U search for the lowest filling of the orbitals (38 atoms, 9 k-points, spin-polarised, light settings): 86 s on 4 vCPUs (AMD EPYC).", "HSE06 single point with band energies (38 atoms, 30 k-points, bands at 9 k-points, spin-polarised): 14 min on 32 vCPUs (AMD EPYC).", "Together these used 328 vCPU-hours."]}}